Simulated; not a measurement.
{"formula": "W2FeNi6", "space_group": "C2/m", "property": "Bader charges", "method": {"name": "r²SCAN, with Bader's analysis of the density", "program": "our DFT code", "known_error": "In our tests on over 100 crystals, our DFT code's and VASP's mean charges of an element differed by 0.01 e in the median, and by about 0.3 e at most, in perchlorates, where our DFT code's match a calculation with all the electrons."}, "notes": ["Sites are numbered by element in the order of the structure's list, and are given only where an element's atoms differ by 0.05 e or more.", "A Bader charge is not an oxidation state: in a salt it's usually smaller, and in an alloy it also counts how the atoms share the space.", "Our own script averages the atoms' charges, and gives any maximum of the density on a bond between two like atoms of a non-metal or metalloid to those atoms.", "Electrons between the atoms, as in an electride, count as an atom's unless the density has a maximum there.", "The values leave out spin–orbit coupling.", "The remaining notes are on the crystal's structure and ground state.", "r²SCAN puts the magnetic metals Cr, Fe and Co too low in energy beside many of their compounds, so one that has been made can seem unstable, most of all where that element is among its competing phases.", "r²SCAN can give a metal moments that are too large, or that the real one lacks, and can choose the wrong order."], "structure": {"cell": {"a": 10.853, "b": 3.558, "c": 5.741, "beta": 108.81}, "sites": [["W", "4i", 0.4389, 0, 0.6761], ["Fe", "2a", 0, 0, 0], ["Ni", "4i", 0.1099, 0, 0.6678], ["Ni", "4i", 0.2238, 0, 0.3317], ["Ni", "4i", 0.3327, 0, 0.0013]], "relaxed_in": "r²SCAN", "starting_structure": "a calculated one from the Alexandria database"}, "values": {"mean_charges_e": {"W": 0.67, "Fe": 0.08, "Ni": -0.24}, "charges_of_unlike_sites_e": {"Ni1": -0.26, "Ni2": -0.26, "Ni3": -0.2}, "mean_basin_volumes_Å3": {"W": 13.7, "Fe": 10.5, "Ni": 11.2}}, "ground_state": {"method": "r²SCAN", "program": "our DFT code", "energy_above_hull_meV_per_atom": 145, "magnetic_order": "antiferromagnetic"}, "run_times": {"this_property": ["Our DFT code, r²SCAN single point with Bader charges (18 atoms, 450 k-points, spin-polarised): 2.8 min on 16 vCPUs (AMD EPYC)."]}}